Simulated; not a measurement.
{"formula": "Sr2MgGe2O7", "space_group": "P-42_1m", "property": "Raman spectrum", "method": {"name": "harmonic modes at Γ, from force constants, Born charges and Raman tensors by perturbation theory in r²SCAN, with Placzek's formula for a powder's areas at 532 nm and 300 K, off resonance", "program": "The DFT code, with our own scripts for the modes, their symmetries and their areas", "known_error": "In our tests on 40 insulators, half of 110 measured Raman lines were met within 1.4%, and nine in ten within 7%; the line of largest area was the one that is measured strongest in 8 of 10 crystals (whose spectra we took from memory), and no efficiency was set against a measured one."}, "notes": ["Strongest means of largest area. Widths aren't calculated, and a narrow line may stand taller.", "Only a few kinds of bond are examined in naming a mode's motion, so it may also stretch others.", "The remaining notes are on the crystal's structure and ground state.", "The gap in r²SCAN is typically 20 to 30% too narrow, by our tests."], "structure": {"cell": {"a": 8.175, "c": 5.318}, "sites": [["Sr", "4e", 0.1652, 0.6652, 0.4917], ["Mg", "2a", 0, 0, 0], ["Ge", "4e", 0.3572, 0.8572, 0.0505], ["O", "2c", 0, 0.5, 0.817], ["O", "4e", 0.3615, 0.8615, 0.7261], ["O", "8f", 0.0816, 0.1783, 0.7949]], "relaxed_in": "r²SCAN", "starting_structure": "a calculated one from the Materials Project"}, "values": {"lines_allowed_by_symmetry": 45, "strongest_line_cm-1": 770, "strongest_line_percent_of_area": 35, "strongest_line_efficiency_1e-9_per_cm_per_sr": 73, "total_efficiency_1e-9_per_cm_per_sr": 210, "lines": [{"frequency_cm-1": 65, "symmetry": "B1", "area_percent_of_strongest": 9, "kinetic_energy_and_motion": "Sr 95%"}, {"frequency_cm-1": 68, "symmetry": "E", "area_percent_of_strongest": 1, "kinetic_energy_and_motion": "Sr 42%, O 39%"}, {"frequency_cm-1": 107, "symmetry": "E", "area_percent_of_strongest": 3, "kinetic_energy_and_motion": "Sr 60%, Ge 20%, O 18%"}, {"frequency_cm-1": 109, "symmetry": "A1", "area_percent_of_strongest": "<1", "kinetic_energy_and_motion": "Sr 97%"}, {"frequency_cm-1": 118, "symmetry": "E", "area_percent_of_strongest": 2, "kinetic_energy_and_motion": "Ge 43%, Sr 35%, O 18%"}, {"frequency_cm-1": 124, "symmetry": "E", "area_percent_of_strongest": 1, "kinetic_energy_and_motion": "Sr 53%, Ge 25%, O 18%"}, {"frequency_cm-1": 130, "symmetry": "B1", "area_percent_of_strongest": "<1", "kinetic_energy_and_motion": "O 51%, Ge 48%; turns Ge₂O₇ groups"}, {"frequency_cm-1": 135, "symmetry": "A1", "area_percent_of_strongest": 3, "kinetic_energy_and_motion": "Sr 53%, Ge 27%, O 20%"}, {"frequency_cm-1": 152, "symmetry": "B2", "area_percent_of_strongest": "<1", "kinetic_energy_and_motion": "Sr 77%"}, {"frequency_cm-1": 156, "symmetry": "E", "area_percent_of_strongest": 6, "kinetic_energy_and_motion": "O 68%, Ge 30%"}, {"frequency_cm-1": 156, "symmetry": "A1", "area_percent_of_strongest": "<1", "kinetic_energy_and_motion": "Ge 50%, O 27%, Sr 23%; shifts Ge₂O₇ groups"}, {"frequency_cm-1": 180, "symmetry": "B1", "area_percent_of_strongest": 2, "kinetic_energy_and_motion": "Mg 51%, O 43%"}, {"frequency_cm-1": 188, "symmetry": "E", "area_percent_of_strongest": "<1", "kinetic_energy_and_motion": "Sr 63%, O 23%"}, {"frequency_cm-1": 191, "symmetry": "B2", "area_percent_of_strongest": "<1", "kinetic_energy_and_motion": "Sr 56%, O 27%, Mg 16%"}, {"frequency_cm-1": 212, "symmetry": "E", "area_percent_of_strongest": 6, "kinetic_energy_and_motion": "O 82%, Mg 16%; turns Ge₂O₇ groups"}, {"frequency_cm-1": 214, "symmetry": "A1", "area_percent_of_strongest": "<1", "kinetic_energy_and_motion": "O 46%, Ge 30%, Sr 24%; bends Ge₂O₇ groups"}, {"frequency_cm-1": 223, "symmetry": "B2", "area_percent_of_strongest": 2, "kinetic_energy_and_motion": "O 48%, Ge 42%; bends Ge₂O₇ groups"}, {"frequency_cm-1": 233, "symmetry": "B1", "area_percent_of_strongest": "<1", "kinetic_energy_and_motion": "O 96%; bends Ge₂O₇ groups"}, {"frequency_cm-1": 235, "symmetry": "B2", "area_percent_of_strongest": "<1", "kinetic_energy_and_motion": "Ge 38%, Mg 28%, Sr 18%"}, {"frequency_cm-1": 245, "symmetry": "E", "area_percent_of_strongest": 41, "kinetic_energy_and_motion": "O 79%, Ge 17%; bends Ge₂O₇ groups"}, {"frequency_cm-1": 257, "symmetry": "A1", "area_percent_of_strongest": "<1", "kinetic_energy_and_motion": "O 98%; bends Ge₂O₇ groups"}, {"frequency_cm-1": 292, "symmetry": "E", "area_percent_of_strongest": 2, "kinetic_energy_and_motion": "O 63%, Mg 23%; bends Ge₂O₇ groups"}, {"frequency_cm-1": 293, "symmetry": "B2", "area_percent_of_strongest": 1, "kinetic_energy_and_motion": "O 80%; bends Ge₂O₇ groups"}, {"frequency_cm-1": 312, "symmetry": "B1", "area_percent_of_strongest": 6, "kinetic_energy_and_motion": "O 71%, Ge 28%; bends Ge₂O₇ groups"}, {"frequency_cm-1": 321, "symmetry": "E", "area_percent_of_strongest": 3, "kinetic_energy_and_motion": "O 75%, Ge 16%; bends Ge₂O₇ groups"}, {"frequency_cm-1": 347, "symmetry": "E", "area_percent_of_strongest": "<1", "kinetic_energy_and_motion": "O 54%, Mg 41%"}, {"frequency_cm-1": 365, "symmetry": "A1", "area_percent_of_strongest": 4, "kinetic_energy_and_motion": "O 66%, Ge 32%; bends Ge₂O₇ groups"}, {"frequency_cm-1": 418, "symmetry": "E", "area_percent_of_strongest": "<1", "kinetic_energy_and_motion": "O 90%; bends Ge₂O₇ groups"}, {"frequency_cm-1": 422, "symmetry": "B2", "area_percent_of_strongest": 2, "kinetic_energy_and_motion": "O 86%; bends Ge₂O₇ groups"}, {"frequency_cm-1": 467, "symmetry": "A1", "area_percent_of_strongest": 1, "kinetic_energy_and_motion": "O 83%, Ge 17%"}, {"frequency_cm-1": 501, "symmetry": "B2", "area_percent_of_strongest": "<1", "kinetic_energy_and_motion": "O 69%, Ge 29%; stretches Ge–O symmetrically"}, {"frequency_cm-1": 502, "symmetry": "B1", "area_percent_of_strongest": "<1", "kinetic_energy_and_motion": "O 52%, Mg 44%; stretches Mg–O"}, {"frequency_cm-1": 515, "symmetry": "E", "area_percent_of_strongest": "<1", "kinetic_energy_and_motion": "Mg 47%, O 45%; stretches Mg–O"}, {"frequency_cm-1": 518, "symmetry": "A1", "area_percent_of_strongest": 48, "kinetic_energy_and_motion": "O 81%, Ge 19%"}, {"frequency_cm-1": 538, "symmetry": "E", "area_percent_of_strongest": "<1", "kinetic_energy_and_motion": "O 56%, Mg 34%; stretches Mg–O"}, {"frequency_cm-1": 542, "symmetry": "B2", "area_percent_of_strongest": "<1", "kinetic_energy_and_motion": "O 62%, Mg 28%; bends Ge₂O₇ groups"}, {"frequency_cm-1": 727, "symmetry": "E", "area_percent_of_strongest": 2, "kinetic_energy_and_motion": "O 91%; stretches Ge–O"}, {"frequency_cm-1": 736, "symmetry": "E", "area_percent_of_strongest": 4, "kinetic_energy_and_motion": "O 82%, Ge 16%; stretches Ge–O antisymmetrically"}, {"frequency_cm-1": 744, "symmetry": "B1", "area_percent_of_strongest": 2, "kinetic_energy_and_motion": "O 84%; stretches Ge–O antisymmetrically"}, {"frequency_cm-1": 767, "symmetry": "B2", "area_percent_of_strongest": "<1", "kinetic_energy_and_motion": "O 87%; stretches Ge–O"}, {"frequency_cm-1": 768, "symmetry": "E", "area_percent_of_strongest": "<1", "kinetic_energy_and_motion": "O 82%, Ge 18%; stretches Ge–O antisymmetrically"}, {"frequency_cm-1": 770, "symmetry": "A1", "area_percent_of_strongest": 100, "kinetic_energy_and_motion": "O 91%; stretches Ge–O"}, {"frequency_cm-1": 795, "symmetry": "A1", "area_percent_of_strongest": 19, "kinetic_energy_and_motion": "O 87%; stretches Ge–O"}, {"frequency_cm-1": 797, "symmetry": "B2", "area_percent_of_strongest": "<1", "kinetic_energy_and_motion": "O 87%; stretches Ge–O"}, {"frequency_cm-1": 861, "symmetry": "E", "area_percent_of_strongest": "<1", "kinetic_energy_and_motion": "O 94%; stretches Ge–O antisymmetrically"}], "optical_modes_by_where_symmetry_allows_them": {"Raman": "10A1 + 7B1", "Raman and infrared": "10B2 + 18E", "neither Raman nor infrared": "6A2"}, "mean_electronic_permittivity": 2.91}, "ground_state": {"method": "r²SCAN", "program": "dft", "energy_above_hull_meV_per_atom": 0, "magnetic_order": "none"}, "notes_on_the_results": {"notes": ["In the vibration at 770 cm⁻¹, with the largest move of an atom taken as 0.1 Å, the first-order changes of length include −0.01 to +0.12 Å for Ge–O (1.73 to 1.79 Å long, and changing most at 1.73), −0.02 Å for Mg–O (1.94 Å long) and −0.05 to 0.00 Å for Sr–O (2.57 to 2.88 Å long, and changing most at 2.59).", "For the three strongest lines, the sites with at least 15% of the kinetic energy are: O2 (75%) and O3 (16%) in the A1 line at 770 cm⁻¹; O3 (41%), O1 (39%) and Ge (19%) in the A1 line at 518 cm⁻¹; O2 (56%), O3 (22%) and Ge (17%) in the E line at 245 cm⁻¹. An element's sites are numbered in the structure's order.", "Polar modes are given at their transverse frequencies, with only the Raman area that is scattered within about 15 cm⁻¹ of those. Their longitudinal and oblique waves scatter at other frequencies, up to 869 cm⁻¹, and are left out of the lines, the total and the shares.", "A separate calculation of its harmonic spectrum, by frozen waves, found no imaginary mode at its own wavevectors."]}, "run_times": {"this_property": ["r²SCAN DFPT Γ-point phonons, permittivity and Born charges with their ground state (24 atoms, 24 k-points, further k-points of its own for the field's response): 78 s on 16 vCPUs (AMD EPYC).", "r²SCAN DFPT Raman tensors and χ⁽²⁾ with their ground state (24 atoms, 12 k-points, 45-point k-mesh for the density and further k-points of its own for the field's response): 81 s on 16 vCPUs (AMD EPYC).", "Together these used 42 vCPU-minutes."]}}